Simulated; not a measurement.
{"series": "Ions by the loss of Cl from BCl₃₋ₙIₙ, in the gas", "what_changes": "the number of Cl ligands that I replaces, n", "about": "These values are gathered from the members' own records, and the series may have further members that aren't given here. A pair of members is compared in the methods that have both. The methods disagree on it if two put it in opposite orders, each by more than any stated margin, and it's otherwise too close to tell if one is within that margin. Signs are counted likewise. A percentage is null where the mean size is within the margin. Agreement between methods doesn't show that they're right.", "quantities": [{"quantity": "the threshold at 0 K of dissociative attachment, with the electron on what is lost, in eV", "methods_and_checks": ["A threshold is the least energy that an electron has to bring for the parts at rest, with no barrier or resonance calculated, and a negative one means that the step gives out energy. Single points in PySCF, in a triple-zeta basis with diffuse functions (quadruple zeta for CCSD(T)), on ωB97X-D3(BJ) structures, with a shared spin–orbit shift and, unless the value is vertical, zero-point energy. A member may never have been made. Each ion has the lowest form that any start reached. Other isomers weren't searched for, and may lie lower. Thresholds of attachment aren't checked against measurements."], "members": [{"member": "e⁻ + BCl3 → BCl2 + Cl⁻", "ωB97M-V": 1.58, "PBE0-D3(BJ)": 1.49, "r²SCAN-D4": 1.37, "B2GP-PLYP-D3(BJ)": 1.5, "CCSD(T)": 1.52}, {"member": "e⁻ + BCl2I → BClI + Cl⁻", "ωB97M-V": 1.52, "PBE0-D3(BJ)": 1.43, "r²SCAN-D4": 1.29, "B2GP-PLYP-D3(BJ)": 1.43, "CCSD(T)": 1.43}, {"member": "e⁻ + BClI2 → BI2 + Cl⁻", "ωB97M-V": 1.47, "PBE0-D3(BJ)": 1.37, "r²SCAN-D4": 1.23, "B2GP-PLYP-D3(BJ)": 1.38, "CCSD(T)": 1.35}], "agreement": {"margin": 0.05, "all methods": {"on_each_member's_sign": {"agree": 3, "disagree": 0}, "on_each_pair's_order": {"agree": 2, "disagree": 0, "too_close_to_tell": 1}}, "PBE0-D3(BJ) against ωB97M-V": {"on_each_member's_sign": {"agree": 3, "disagree": 0}, "on_each_pair's_order": {"agree": 2, "disagree": 0, "too_close_to_tell": 1}, "mean_difference": -0.0933, "mean_absolute_difference_as_percent_of_the_mean_size": 6.1, "mean_absolute_difference_in_changes_between_members_as_percent_of_their_mean_size": 9.1}, "r²SCAN-D4 against ωB97M-V": {"on_each_member's_sign": {"agree": 3, "disagree": 0}, "on_each_pair's_order": {"agree": 2, "disagree": 0, "too_close_to_tell": 1}, "mean_difference": -0.227, "mean_absolute_difference_as_percent_of_the_mean_size": 14.9, "mean_absolute_difference_in_changes_between_members_as_percent_of_their_mean_size": 27.3}, "B2GP-PLYP-D3(BJ) against ωB97M-V": {"on_each_member's_sign": {"agree": 3, "disagree": 0}, "on_each_pair's_order": {"agree": 2, "disagree": 0, "too_close_to_tell": 1}, "mean_difference": -0.0867, "mean_absolute_difference_as_percent_of_the_mean_size": 5.7, "mean_absolute_difference_in_changes_between_members_as_percent_of_their_mean_size": 9.1}, "CCSD(T) against ωB97M-V": {"on_each_member's_sign": {"agree": 3, "disagree": 0}, "on_each_pair's_order": {"agree": 2, "disagree": 0, "too_close_to_tell": 1}, "mean_difference": -0.09, "mean_absolute_difference_as_percent_of_the_mean_size": 5.9, "mean_absolute_difference_in_changes_between_members_as_percent_of_their_mean_size": 54.5}}}, {"quantity": "the threshold at 0 K of dissociative ionisation, in eV", "methods_and_checks": ["A threshold is the least energy that an electron has to bring for the parts at rest, with no barrier or resonance calculated, and a negative one means that the step gives out energy. Single points in PySCF, in a triple-zeta basis with diffuse functions (quadruple zeta for CCSD(T)), on ωB97X-D3(BJ) structures, with a shared spin–orbit shift and, unless the value is vertical, zero-point energy. A member may never have been made. Each ion has the lowest form that any start reached. Other isomers weren't searched for, and may lie lower. The check that follows covers only the members that are marked as within it. On 16 measured thresholds of dissociative ionisation (of halomethanes, three hydrides and three carbonyls), ωB97M-V is off by a mean of 0.25 eV (2.1%), which passes the limit of 3% that was set beforehand, as do its trends."], "members": [{"member": "e⁻ + BCl3 → BCl2⁺ + Cl + 2 e⁻", "ωB97M-V": 12.37, "PBE0-D3(BJ)": 12.46, "r²SCAN-D4": 12.42, "B2GP-PLYP-D3(BJ)": 12.31, "CCSD(T)": 12.39}, {"member": "e⁻ + BCl2I → BClI⁺ + Cl + 2 e⁻", "ωB97M-V": 12.03, "PBE0-D3(BJ)": 12.07, "r²SCAN-D4": 12.02, "B2GP-PLYP-D3(BJ)": 11.9, "CCSD(T)": 11.97}, {"member": "e⁻ + BClI2 → BI2⁺ + Cl + 2 e⁻", "ωB97M-V": 11.79, "PBE0-D3(BJ)": 11.78, "r²SCAN-D4": 11.71, "B2GP-PLYP-D3(BJ)": 11.61, "CCSD(T)": 11.67}], "agreement": {"margin": 0.05, "all methods": {"on_each_member's_sign": {"agree": 3, "disagree": 0}, "on_each_pair's_order": {"agree": 3, "disagree": 0}}, "PBE0-D3(BJ) against ωB97M-V": {"on_each_member's_sign": {"agree": 3, "disagree": 0}, "on_each_pair's_order": {"agree": 3, "disagree": 0}, "mean_difference": 0.04, "mean_absolute_difference_as_percent_of_the_mean_size": 0.4, "mean_absolute_difference_in_changes_between_members_as_percent_of_their_mean_size": 17.2}, "r²SCAN-D4 against ωB97M-V": {"on_each_member's_sign": {"agree": 3, "disagree": 0}, "on_each_pair's_order": {"agree": 3, "disagree": 0}, "mean_difference": -0.0133, "mean_absolute_difference_as_percent_of_the_mean_size": 0.4, "mean_absolute_difference_in_changes_between_members_as_percent_of_their_mean_size": 22.4}, "B2GP-PLYP-D3(BJ) against ωB97M-V": {"on_each_member's_sign": {"agree": 3, "disagree": 0}, "on_each_pair's_order": {"agree": 3, "disagree": 0}, "mean_difference": -0.123, "mean_absolute_difference_as_percent_of_the_mean_size": 1.0, "mean_absolute_difference_in_changes_between_members_as_percent_of_their_mean_size": 20.7}, "CCSD(T) against ωB97M-V": {"on_each_member's_sign": {"agree": 3, "disagree": 0}, "on_each_pair's_order": {"agree": 3, "disagree": 0}, "mean_difference": -0.0533, "mean_absolute_difference_as_percent_of_the_mean_size": 0.6, "mean_absolute_difference_in_changes_between_members_as_percent_of_their_mean_size": 24.1}}}, {"quantity": "the threshold at 0 K of dissociative attachment, with the electron on what remains, in eV", "methods_and_checks": ["A threshold is the least energy that an electron has to bring for the parts at rest, with no barrier or resonance calculated, and a negative one means that the step gives out energy. Single points in PySCF, in a triple-zeta basis with diffuse functions (quadruple zeta for CCSD(T)), on ωB97X-D3(BJ) structures, with a shared spin–orbit shift and, unless the value is vertical, zero-point energy. A member may never have been made. Each ion has the lowest form that any start reached. Other isomers weren't searched for, and may lie lower. Thresholds of attachment aren't checked against measurements."], "members": [{"member": "e⁻ + BCl3 → BCl2⁻ + Cl", "ωB97M-V": 3.74, "PBE0-D3(BJ)": 3.85, "r²SCAN-D4": 3.85, "B2GP-PLYP-D3(BJ)": 3.78, "CCSD(T)": 3.61}, {"member": "e⁻ + BCl2I → BClI⁻ + Cl", "ωB97M-V": 3.34, "PBE0-D3(BJ)": 3.44, "r²SCAN-D4": 3.42, "B2GP-PLYP-D3(BJ)": 3.39, "CCSD(T)": 3.19}, {"member": "e⁻ + BClI2 → BI2⁻ + Cl", "ωB97M-V": 3.1, "PBE0-D3(BJ)": 3.17, "r²SCAN-D4": 3.13, "B2GP-PLYP-D3(BJ)": 3.14, "CCSD(T)": 2.91}], "agreement": {"margin": 0.05, "all methods": {"on_each_member's_sign": {"agree": 3, "disagree": 0}, "on_each_pair's_order": {"agree": 3, "disagree": 0}}, "PBE0-D3(BJ) against ωB97M-V": {"on_each_member's_sign": {"agree": 3, "disagree": 0}, "on_each_pair's_order": {"agree": 3, "disagree": 0}, "mean_difference": 0.0933, "mean_absolute_difference_as_percent_of_the_mean_size": 2.8, "mean_absolute_difference_in_changes_between_members_as_percent_of_their_mean_size": 6.3}, "r²SCAN-D4 against ωB97M-V": {"on_each_member's_sign": {"agree": 3, "disagree": 0}, "on_each_pair's_order": {"agree": 3, "disagree": 0}, "mean_difference": 0.0733, "mean_absolute_difference_as_percent_of_the_mean_size": 2.2, "mean_absolute_difference_in_changes_between_members_as_percent_of_their_mean_size": 12.5}, "B2GP-PLYP-D3(BJ) against ωB97M-V": {"on_each_member's_sign": {"agree": 3, "disagree": 0}, "on_each_pair's_order": {"agree": 3, "disagree": 0}, "mean_difference": 0.0433, "mean_absolute_difference_as_percent_of_the_mean_size": 1.3, "mean_absolute_difference_in_changes_between_members_as_percent_of_their_mean_size": 1.6}, "CCSD(T) against ωB97M-V": {"on_each_member's_sign": {"agree": 3, "disagree": 0}, "on_each_pair's_order": {"agree": 3, "disagree": 0}, "mean_difference": -0.157, "mean_absolute_difference_as_percent_of_the_mean_size": 4.6, "mean_absolute_difference_in_changes_between_members_as_percent_of_their_mean_size": 9.4}}}]}